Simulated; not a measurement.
{"formula": "SbAsTe3", "space_group": "C2/m", "property": "Seebeck coefficient against doping and temperature", "of": {"carriers": "holes"}, "method": {"name": "Boltzmann equation at a constant relaxation time, on r²SCAN's bands with spin–orbit coupling and without rVV10", "program": "The DFT code and BoltzTraP2 26.3.1", "known_error": "In our tests on 18 doped crystals with gaps under 1 eV in r²SCAN, it missed 76 measured coefficients by 24 μV/K in the median, and nine in ten by under 100. Our checks add no k-points between the lines that a note describes, so a value can occasionally be off by several times what they show, above all where many bands cross near an edge, as in a supercell."}, "notes": ["Each mass is that of one parabolic band with as many holes and the same conductivity or Seebeck coefficient. Those are of the holes alone, and count the undoped crystal's own among them.", "The values without an axis are for grains of all orientations side by side. In so low a symmetry the axes are the conductivity's principal ones, which are found anew at each doping and temperature.", "While one sign of carrier conducts, the coefficient depends on how the relaxation time changes with energy, and not on its length. The second set of values has scattering in proportion to the density of states, which in doped crystals missed measurements by more, nearly always falling short, and sometimes had the wrong sign.", "Doping only moves the Fermi level in the static crystal's bands, which is crude at 10²¹ per cm³. Phonon drag and polarons are left out, and whether the crystal can be so doped or so heated isn't calculated.", "The remaining notes are on the crystal's structure and ground state.", "The ground state's two gaps alone don't show whether spin–orbit coupling has inverted the bands.", "Without spin–orbit coupling, a narrow gap in r²SCAN+rVV10 of a compound of Sb, Te, Hg or Tl can be too wide as well as too narrow.", "With spin–orbit coupling a gap in r²SCAN+rVV10 is usually too narrow, unless the bands are inverted, so it needn't be nearer the real one than the gap without."], "caution": "Some of these results are doubtful; see the notes after them.", "values": {"net_doping_per_cm3": [1e+18, 1e+19, 1e+20, 1e+21], "seebeck_coefficient_microvolt_per_K": {"300 K": [304, 202, 97, 60], "600 K": [-25, 127, 194, 102], "900 K": [-59, -26, 176, 133]}, "seebeck_coefficient_with_scattering_by_density_of_states_microvolt_per_K": {"300 K": [230, 79, -1, 12], "600 K": [18, 81, 46, 10], "900 K": [-50, -36, 41, 23]}, "seebeck_coefficient_by_axis_microvolt_per_K": {"best conducting": {"300 K": [329, 198, 81, 63], "600 K": [-172, 83, 171, 97], "900 K": [-136, -113, 185, 130]}, "second": {"300 K": [347, 199, 94, 57], "600 K": [92, 207, 184, null], "900 K": [-41, -3, 160, 150]}, "third": {"300 K": [33, 240, 169, 60], "600 K": [158, 84, 269, null], "900 K": [90, 119, 183, 118]}}, "conductivity_over_relaxation_time_1e18_per_ohm_m_s": {"300 K": [0.19, 1.4, 8.5, 42], "600 K": [1.4, 1.5, 6.5, 39], "900 K": [4.6, 4.5, 6.3, 36]}, "conductivity_over_relaxation_time_by_axis_1e18_per_ohm_m_s": {"best conducting": {"300 K": [0.27, 2.1, 11, 44], "600 K": [2.0, 1.9, 8.1, 41], "900 K": [6.6, 6.2, 7.0, 39]}, "second": {"300 K": [0.24, 1.9, 11, 42], "600 K": [1.2, 1.6, 7.9, 39], "900 K": [4.5, 4.4, 6.8, 36]}, "third": {"300 K": [0.063, 0.33, 3.0, 39], "600 K": [0.88, 1.1, 3.6, 36], "900 K": [2.9, 3.0, 5.1, 33]}}, "undoped_seebeck_coefficient_microvolt_per_K": {"300 K": 44, "600 K": -44, "900 K": -62}, "undoped_seebeck_coefficient_with_scattering_by_density_of_states_microvolt_per_K": {"300 K": 216, "600 K": 7, "900 K": -52}, "undoped_seebeck_coefficient_by_axis_microvolt_per_K": {"best conducting": {"300 K": -184, "600 K": -188, "900 K": -138}, "second": {"300 K": 348, "600 K": 72, "900 K": -45}, "third": {"300 K": 166, "600 K": 153, "900 K": 87}}, "undoped_conductivity_over_relaxation_time_1e18_per_ohm_m_s": {"300 K": 0.092, "600 K": 1.4, "900 K": 4.7}, "undoped_conductivity_over_relaxation_time_by_axis_1e18_per_ohm_m_s": {"best conducting": {"300 K": 0.14, "600 K": 2.1, "900 K": 6.6}, "second": {"300 K": 0.079, "600 K": 1.2, "900 K": 4.5}, "third": {"300 K": 0.059, "600 K": 0.85, "900 K": 2.9}}, "undoped_carriers_of_each_sign_per_cm3": {"300 K": 3.2e+17, "600 K": 7.3e+18, "900 K": 3.2e+19}, "fermi_level_below_the_valence_band_top_eV": {"300 K": [-0.03, 0.03, 0.13, 0.28], "600 K": [-0.07, -0.04, 0.08, 0.26], "900 K": [-0.09, -0.07, 0.01, 0.24]}, "conductivity_mass_in_electron_masses": {"300 K": [0.17, 0.2, 0.33, 0.68], "600 K": [0.35, 0.35, 0.44, 0.72], "900 K": [0.53, 0.53, 0.57, 0.79]}, "seebeck_mass_in_electron_masses": {"300 K": [0.38, 0.46, 0.75, 2.0], "600 K": [0.8, 0.82, 1.0, 1.8], "900 K": [1.2, 1.2, 1.3, 1.7]}, "highest_power_factor_over_relaxation_time_1e10_W_per_m_K2_s": {"300 K": 15, "600 K": 41, "900 K": 63}, "doping_at_that_power_factor_per_cm3": {"300 K": 8e+20, "600 K": 9e+20, "900 K": 1e+21}, "seebeck_coefficient_at_that_power_factor_microvolt_per_K": {"300 K": 66, "600 K": 108, "900 K": 135}, "with_a_coefficient_of_at_least_100_microvolt_per_K": {"highest_power_factor_over_relaxation_time_1e10_W_per_m_K2_s": {"300 K": 8.0}, "doping_at_that_power_factor_per_cm3": {"300 K": 8e+19}, "seebeck_coefficient_at_that_power_factor_microvolt_per_K": {"300 K": 105}}, "gap_of_these_bands_eV": 0.17}, "structure": {"cell": {"a": 14.746, "b": 4.151, "c": 10.344, "beta": 96.66}, "sites": [["Sb", "4i", 0.1984, 0, 0.1413], ["As", "4i", 0.3795, 0, 0.5556], ["Te", "4i", 0.0323, 0, 0.3021], ["Te", "4i", 0.2201, 0, 0.6518], ["Te", "4i", 0.381, 0, 0.0456]], "relaxed_in": "r²SCAN+rVV10", "starting_structure": "a calculated one, made by putting other elements into a structure from the Materials Project or the Crystallography Open Database and relaxing it with the learned potential PET-OMat"}, "ground_state": {"method": "r²SCAN+rVV10", "program": "dft", "energy_above_hull_meV_per_atom": 16, "magnetic_order": "none"}, "notes_on_the_results": {"notes": ["The undoped crystal's own electrons and holes change the coefficient by 10 μV/K or more up to 10¹⁸ per cm³ at 300 K, up to 10¹⁹ at 600 K and up to 10²⁰ at 900 K, and the second set's often at heavier doping and lower temperature too. Those values, of which some even have their sign reversed, hang on the gap, and on giving electrons and holes the same relaxation time. r²SCAN usually makes a gap too narrow. HSE06 gives these bands a gap of 0.35 eV.", "The bands have a gap of 0.17 eV, against a gap of 0.28 eV without spin–orbit coupling.", "Within 0.3 eV of their top, the valence bands have maxima at a point near k = (0.42, 0, −0.44) (2 valleys), at a point near k = (0.99, 0.18, 0) (2 valleys, 0.18 eV lower) and at a point near k = (0.01, 0.39, 0) (2 valleys, 0.20 eV lower). Here k is in the reciprocal axes of the conventional cell. Valleys with a barrier of under 15 meV between them count as one. Where two bands cross, the interpolation can make the crossing look like a valley.", "The sums count the calculated bands' states within 1.2 eV of the band edges, with BoltzTraP2's limit on the Fermi function's argument (fd._FD_XMAX) set to 60. For the second set, our script finds the mean squared velocity at each energy in bins of 0.005 meV, on up to eight randomly shifted k-meshes.", "BoltzTraP2 interpolated the bands from 3,097 k-points that symmetry leaves distinct, and misses further points near the edges by about 1 meV. The crystal's lattice planes lie up to 10.3 Å apart, so each k-point near a band edge was put on a line of 12 across the zone, at right angles to those planes. As a check, the sums were repeated with lines of half as many, and with a Fourier series that is smoother from one line to the next, and on a coarser mesh of the interpolated bands, each time with other random shifts. That changes the given tables of Seebeck coefficients and conductivities by 5% or less, with a coefficient's size taken as at least 86 μV/K and at most 500. Any that it changes by over 5%, or doesn't give, is null, as is an axis's coefficient wherever its conductivity is. So is any mass or power factor that rests on one, or itself changes by over 10%, or whose best doping isn't settled.", "The undoped values hang on the gap, and the coefficient above all on the assumption that electrons and holes have the same relaxation time. At 600 K the two sets disagree even in its sign, so the bands alone don't settle it.", "The highest power factor is sought among the dopings of 10¹⁷ to 10²¹ per cm³ that give the coefficient the carriers' own sign, and leave the Fermi level within 0.5 eV of the gap. At 300 K its coefficient is under 100 μV/K in size, so the carriers' own conduction of heat would leave a poor thermoelectric.", "The remaining notes are on the crystal's structure and ground state.", "Another structure of this formula, one from Alexandria in space group Pnma, lies 6 meV per atom below the crystal."]}, "run_times": {"this_property": ["r²SCAN single point, 2 runs (10 atoms): 13 s (36 k-points) and 13 s (120 k-points) on 4 vCPUs.", "r²SCAN single point with band energies, 5 runs (10 atoms, 96 k-points): from 8 s (bands at 15 k-points) to 57 s (bands at 57 k-points) on 4 vCPUs, summing to 2.2 min.", "r²SCAN+SOC single point with band energies, 16 runs (10 atoms, 60 k-points): from 31 s (bands at 36 k-points) to 5.4 min (bands at 237 k-points) on 16 vCPUs, summing to 40 min.", "BoltzTraP2, band interpolation and Boltzmann transport, 3 runs (10 atoms, 10 bands): from 67 s to 1.9 min (both of those: 3,097 irreducible k-points) on 4 vCPUs (Intel Xeon), summing to 4.3 min.", "BoltzTraP2, band interpolation and Boltzmann transport (10 atoms, 10 bands, 3,097 irreducible k-points): 2.5 min on 16 vCPUs (AMD EPYC).", "BoltzTraP2, band interpolation and search for valleys (10 atoms, 10 bands, 732 irreducible k-points): 18 s on 4 vCPUs (AMD EPYC).", "Together these used 12 vCPU-hours."]}}